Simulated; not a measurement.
{"formula": "NbV6Mo3", "space_group": "P2_1/m", "property": "electric field gradients and quadrupole couplings", "method": {"name": "r²SCAN", "program": "dft", "known_error": "In our tests on 74 crystals, none a known magnet or with a U, 83 quadrupole couplings lay typically 10% from the measured ones, but small ones can be far off, and in four salts with nearly degenerate d orbitals Fe's Mössbauer splittings were mostly 1.6 to 3 times too large."}, "notes": ["The gradients are for atoms at rest. Vzz is the tensor's principal value of largest size. A coupling is the size of eQVzz/h, for the isotope's tabulated quadrupole moment Q (Stone, IAEA, INDC(NDS)-0833, 2021). A site's number counts its element's sites in the structure's order.", "The gradients are those of the magnetic state, whose order, uneven filling of the orbitals or slight distortion can give a site a gradient or an asymmetry that the structure's symmetry forbids. Where it makes a site's atoms differ, the largest is given. An NQR line leaves out the hyperfine field of that order, which would split it.", "The remaining notes are on the crystal's structure and ground state.", "r²SCAN can give a metal moments that are too large, or that the real one lacks, and can choose the wrong order."], "caution": "Some of these results are doubtful; see the notes after them.", "values": {"sites": {"Nb": {"Vzz_1e21_V_per_m2": 2.34, "asymmetry": 0.81, "Vzz_axis": "along b", "isotope": "93Nb", "quadrupole_coupling_size_MHz": 18.1, "highest_NQR_line_MHz": 2.85}, "V1": {"Vzz_1e21_V_per_m2": 0.52, "asymmetry": 0.79, "isotope": "51V", "quadrupole_coupling_size_MHz": 0.66, "highest_NQR_line_MHz": 0.132}, "V2": {"Vzz_1e21_V_per_m2": -0.49, "asymmetry": 0.36, "isotope": "51V", "quadrupole_coupling_size_MHz": 0.622, "highest_NQR_line_MHz": 0.131}, "V3": {"Vzz_1e21_V_per_m2": -0.67, "asymmetry": 0.9, "isotope": "51V", "quadrupole_coupling_size_MHz": 0.837, "highest_NQR_line_MHz": 0.164}, "V4": {"Vzz_1e21_V_per_m2": -0.42, "asymmetry": 0.35, "isotope": "51V", "quadrupole_coupling_size_MHz": 0.526, "highest_NQR_line_MHz": 0.111}, "V5": {"Vzz_1e21_V_per_m2": 0.28, "asymmetry": 0.8, "isotope": "51V", "quadrupole_coupling_size_MHz": 0.354, "highest_NQR_line_MHz": 0.071}, "V6": {"Vzz_1e21_V_per_m2": 0.97, "asymmetry": 0.51, "isotope": "51V", "quadrupole_coupling_size_MHz": 1.21, "highest_NQR_line_MHz": 0.253}, "Mo1": {"Vzz_1e21_V_per_m2": 1.02, "asymmetry": 0.05, "isotope": "95Mo", "quadrupole_coupling_size_MHz": 0.542, "highest_NQR_line_MHz": 0.162}, "Mo2": {"Vzz_1e21_V_per_m2": -2.13, "asymmetry": 0.46, "isotope": "95Mo", "quadrupole_coupling_size_MHz": 1.14, "highest_NQR_line_MHz": 0.328}, "Mo3": {"Vzz_1e21_V_per_m2": -1.29, "asymmetry": 0.11, "isotope": "95Mo", "quadrupole_coupling_size_MHz": 0.686, "highest_NQR_line_MHz": 0.205}}}, "structure": {"cell": {"a": 7.512, "b": 4.305, "c": 9.259, "beta": 105.52}, "sites": [["Nb", "2e", 0.0512, 0.25, 0.3965], ["V", "2e", 0.1598, 0.25, 0.7087], ["V", "2e", 0.3521, 0.25, 0.2959], ["V", "2e", 0.5519, 0.25, 0.9029], ["V", "2e", 0.7392, 0.25, 0.4974], ["V", "2e", 0.8518, 0.25, 0.7988], ["V", "2e", 0.9476, 0.25, 0.0944], ["Mo", "2e", 0.2448, 0.25, 0.003], ["Mo", "2e", 0.4545, 0.25, 0.603], ["Mo", "2e", 0.6483, 0.25, 0.1968]], "relaxed_in": "r²SCAN", "starting_structure": "a calculated one from the Alexandria database"}, "ground_state": {"method": "r²SCAN", "program": "dft", "energy_above_hull_meV_per_atom": 41, "magnetic_order": "ferromagnetic"}, "notes_on_the_results": {"notes": ["At Nb, a coarser mesh of k-points changes the gradient by 6%.", "By Löwdin's projections, Nb's d orbitals hold 4.56 electrons, and dxy + dx²−y² − (dxz + dyz)/2 − dz² is −0.01, with z along the axis of Vzz. These counts move charge from anions to cations, so they compare only between sites with like neighbours, and to about 0.03 electron. A positive imbalance makes Vzz more positive, but uneven p orbitals, which aren't counted, often outweigh it.", "At V1, V2, V3, V4, V5, V6, Mo1, Mo2 and Mo3, a coarser mesh of k-points may change the gradient by up to a quarter, or by 0.04 × 10²¹ V/m² where it is small.", "Where the asymmetry is near 1, Vzz's sign and axis say little."]}, "run_times": {"this_property": ["r²SCAN single point with electric field gradients, 2 runs (20 atoms, spin-polarised): 3.6 min (320 k-points) and 11 min (672 k-points) on 16 vCPUs (Intel Xeon).", "r²SCAN single point (20 atoms, 336 k-points, spin-polarised): 4.7 min on 16 vCPUs (Intel Xeon).", "Together these used 5.0 vCPU-hours."]}}